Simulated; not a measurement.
{"material": "amorphous Ti₀.₉Si₀.₁O₂ on 4H-SiC", "family": "amorphous insulators on GaN and silicon carbide", "design": {"channel": "4H-SiC", "host": "Ti", "guest": "Si", "share": 0.1, "nitrogen": 0}, "what": "one periodic stack of amorphous Ti₀.₉Si₀.₁O₂ and 4H-SiC(0001), with two interfaces", "formula": "Ti29C120H24O76Si123", "method": "Quenched from the melt with the learned potential PET-MAD, and partly relaxed in r²SCAN with the channel's inner planes held. The barriers use this stack's line-up, HSE06 edges for the channel, and dielectric-dependent PBE0 edges for the vibrating glass. The channel is two mirrored halves, whose backs are capped with hydrogen and face each other across a gap.", "check_against_measurements": {"summary": "Barriers for holes were compared with 18 photoemission values from three groups, mostly of simple oxides on GaN. A change of insulator within one group's values was 0.63 eV off, against 1.03 eV for predicting no change, but among the metal oxides alone it was hardly better than predicting no change. Barriers for electrons failed the same check (1.6 eV off, no better than no change), and oxynitrides, the interface's own dipole and the other properties are unchecked.", "properties": {"barrier for holes": {"bar": "missed, with an error in a change of 0.63 eV, where 0.5 was allowed and predicting no change gives 1.03", "least_change_taken_as_resolved": "0.65 eV"}}, "failed": {"barrier for electrons": "an error in a change of 1.63 eV, against a bar of 0.50 and 1.60 for predicting no change"}}, "caveats": ["The hybrid's gaps of these glasses can miss those of real films by about 2 eV either way. Silica's is 9.9 eV against a measured 8.9 (Afanas'ev and Stesmans, 2000), and MgO's barriers on GaN are 2.3 eV for holes and 0.1 for electrons, against a measured 1.2 and 2.8 (Supardan and colleagues, 2019)."], "caution": "Some of these results are doubtful; see the notes after them.", "quench_ps": 13.8, "barriers_ev": {"electrons": -0.016, "holes": 1.88}, "r2scan_gap_at_one_k_point_ev": 2.17, "largest_force_left_ev_angstrom": 0.067, "structure_from_learned_potential": {"lattice_angstrom": [[9.228, 5.328, 0.0], [-9.228, 5.328, 0.0], [0.0, 0.0, 45.426]], "sites_fractional": [["Si", 0.999, 0.5005, 0.6033], ["Si", 0.1675, 0.8352, 0.6019], ["Si", 0.0023, 0.0019, 0.6029], ["Si", 0.1656, 0.3355, 0.6032], ["Si", 0.3335, 0.6668, 0.6027], ["Si", 0.3417, 0.1706, 0.6055], ["Si", 0.4932, 0.4991, 0.604], ["Si", 0.6669, 0.8378, 0.6036], ["Si", 0.4987, 0.9971, 0.6003], ["Si", 0.6658, 0.334, 0.6034], ["Si", 0.8356, 0.6704, 0.6048], ["Si", 0.8345, 0.1686, 0.6029], ["C", 0.1663, 0.6672, 0.5897], ["C", 0.3339, 0.0027, 0.5893], ["C", 0.1717, 0.1695, 0.5912], ["C", 0.3303, 0.5, 0.5885], ["C", 0.4995, 0.831, 0.5882], ["C", 0.501, 0.336, 0.5897], ["C", 0.6659, 0.6677, 0.5916], ["C", 0.8357, 0.0026, 0.5895], ["C", 0.6676, 0.1678, 0.5891], ["C", 0.8327, 0.502, 0.5905], ["C", 0.9998, 0.8344, 0.5888], ["C", 0.999, 0.3338, 0.5892], ["Si", 0.1665, 0.6665, 0.5479], ["Si", 0.3331, 0.001, 0.5477], ["Si", 0.1682, 0.1673, 0.5486], ["Si", 0.3327, 0.4999, 0.5476], ["Si", 0.4999, 0.8323, 0.5473], ["Si", 0.4998, 0.3336, 0.5481], ["Si", 0.6665, 0.6667, 0.5488], ["Si", 0.8337, 0.0004, 0.5479], ["Si", 0.6672, 0.1672, 0.5476], ["Si", 0.833, 0.5006, 0.5483], ["Si", 0.9995, 0.8332, 0.5477], ["Si", 0.9997, 0.3333, 0.5478], ["C", 0.1667, 0.5, 0.5341], ["C", 0.3333, 0.8333, 0.5341], ["C", 0.1667, 1.0, 0.5341], ["C", 0.3333, 0.3333, 0.5341], ["C", 0.5, 0.6667, 0.5341], ["C", 0.5, 0.1667, 0.5341], ["C", 0.6667, 0.5, 0.5341], ["C", 0.8333, 0.8333, 0.5341], ["C", 0.6667, 1.0, 0.5341], ["C", 0.8333, 0.3333, 0.5341], ["C", 0.0, 0.6667, 0.5341], ["C", 0.0, 0.1667, 0.5341], ["Si", 0.1667, 0.5, 0.4924], ["Si", 0.3333, 0.8333, 0.4924], ["Si", 0.1667, 1.0, 0.4924], ["Si", 0.3333, 0.3333, 0.4924], ["Si", 0.5, 0.6667, 0.4924], ["Si", 0.5, 0.1667, 0.4924], ["Si", 0.6667, 0.5, 0.4924], ["Si", 0.8333, 0.8333, 0.4924], ["Si", 0.6667, 1.0, 0.4924], ["Si", 0.8333, 0.3333, 0.4924], ["Si", 0.0, 0.6667, 0.4924], ["Si", 0.0, 0.1667, 0.4924], ["C", 0.1667, 0.6667, 0.4785], ["C", 0.3333, 0.0, 0.4785], ["C", 0.1667, 0.1667, 0.4785], ["C", 0.3333, 0.5, 0.4785], ["C", 0.5, 0.8333, 0.4785], ["C", 0.5, 0.3333, 0.4785], ["C", 0.6667, 0.6667, 0.4785], ["C", 0.8333, 0.0, 0.4785], ["C", 0.6667, 0.1667, 0.4785], ["C", 0.8333, 0.5, 0.4785], ["C", 0.0, 0.8333, 0.4785], ["C", 0.0, 0.3333, 0.4785], ["Si", 0.1667, 0.6667, 0.437], ["Si", 0.3333, 0.0, 0.437], ["Si", 0.1667, 0.1667, 0.437], ["Si", 0.3333, 0.5, 0.437], ["Si", 0.5, 0.8333, 0.437], ["Si", 0.5, 0.3333, 0.437], ["Si", 0.6667, 0.6667, 0.437], ["Si", 0.8333, 0.0, 0.437], ["Si", 0.6667, 0.1667, 0.437], ["Si", 0.8333, 0.5, 0.437], ["Si", 0.0, 0.8333, 0.437], ["Si", 0.0, 0.3333, 0.437], ["C", 1.0, 0.5, 0.4233], ["C", 0.1667, 0.8333, 0.4233], ["C", 0.0, 0.0, 0.4233], ["C", 0.1667, 0.3333, 0.4233], ["C", 0.3333, 0.6667, 0.4233], ["C", 0.3333, 0.1667, 0.4233], ["C", 0.5, 0.5, 0.4233], ["C", 0.6667, 0.8333, 0.4233], ["C", 0.5, 1.0, 0.4233], ["C", 0.6667, 0.3333, 0.4233], ["C", 0.8333, 0.6667, 0.4233], ["C", 0.8333, 0.1667, 0.4233], ["Si", 1.0, 0.5, 0.3816], ["Si", 0.1667, 0.8333, 0.3816], ["Si", 0.0, 0.0, 0.3816], ["Si", 0.1667, 0.3333, 0.3816], ["Si", 0.3333, 0.6667, 0.3816], ["Si", 0.3333, 0.1667, 0.3816], ["Si", 0.5, 0.5, 0.3816], ["Si", 0.6667, 0.8333, 0.3816], ["Si", 0.5, 1.0, 0.3816], ["Si", 0.6667, 0.3333, 0.3816], ["Si", 0.8333, 0.6667, 0.3816], ["Si", 0.8333, 0.1667, 0.3816], ["C", 0.1667, 0.6667, 0.3677], ["C", 0.3333, 0.0, 0.3677], ["C", 0.1667, 0.1667, 0.3677], ["C", 0.3333, 0.5, 0.3677], ["C", 0.5, 0.8333, 0.3677], ["C", 0.5, 0.3333, 0.3677], ["C", 0.6667, 0.6667, 0.3677], ["C", 0.8333, 0.0, 0.3677], ["C", 0.6667, 0.1667, 0.3677], ["C", 0.8333, 0.5, 0.3677], ["C", 0.0, 0.8333, 0.3677], ["C", 0.0, 0.3333, 0.3677], ["H", 0.1667, 0.6667, 0.3441], ["H", 0.3333, 0.0, 0.3441], ["H", 0.1667, 0.1667, 0.3441], ["H", 0.3333, 0.5, 0.3441], ["H", 0.5, 0.8333, 0.3441], ["H", 0.5, 0.3333, 0.3441], ["H", 0.6667, 0.6667, 0.3441], ["H", 0.8333, 0.0, 0.3441], ["H", 0.6667, 0.1667, 0.3441], ["H", 0.8333, 0.5, 0.3441], ["H", 0.0, 0.8333, 0.3441], ["H", 0.0, 0.3333, 0.3441], ["Si", 0.0001, 0.504, 0.0003], ["Si", 0.1681, 0.8363, 0.0016], ["Si", 0.0002, 0.0045, 0.0002], ["Si", 0.1656, 0.3408, 0.9991], ["Si", 0.3314, 0.6711, 0.0007], ["Si", 0.3299, 0.1679, 0.9999], ["Si", 0.4985, 0.5013, 0.9996], ["Si", 0.6689, 0.8382, 0.0011], ["Si", 0.5004, 0.0048, 0.0002], ["Si", 0.6659, 0.339, 0.9996], ["Si", 0.8315, 0.6692, 0.9998], ["Si", 0.8299, 0.1689, 0.9992], ["C", 0.1654, 0.669, 0.0151], ["C", 0.3342, 0.004, 0.0145], ["C", 0.1655, 0.1721, 0.0133], ["C", 0.3338, 0.5042, 0.0135], ["C", 0.5004, 0.8371, 0.0138], ["C", 0.4974, 0.3343, 0.0136], ["C", 0.6654, 0.6687, 0.014], ["C", 0.8347, 0.005, 0.0143], ["C", 0.6656, 0.1715, 0.0135], ["C", 0.8333, 0.5039, 0.0136], ["C", 0.999, 0.8358, 0.0135], ["C", 0.9972, 0.335, 0.0134], ["Si", 0.1663, 0.6668, 0.0559], ["Si", 0.3339, 0.001, 0.0556], ["Si", 0.1664, 0.1679, 0.0551], ["Si", 0.3335, 0.5006, 0.0552], ["Si", 0.5, 0.8339, 0.0554], ["Si", 0.4994, 0.3332, 0.0552], ["Si", 0.6663, 0.6668, 0.0554], ["Si", 0.8339, 0.0013, 0.0555], ["Si", 0.6665, 0.1677, 0.0552], ["Si", 0.8334, 0.5007, 0.0552], ["Si", 0.9995, 0.8334, 0.0553], ["Si", 0.9994, 0.3332, 0.0551], ["C", 0.1667, 0.5, 0.0692], ["C", 0.3333, 0.8333, 0.0692], ["C", 0.1667, 1.0, 0.0692], ["C", 0.3333, 0.3333, 0.0692], ["C", 0.5, 0.6667, 0.0692], ["C", 0.5, 0.1667, 0.0692], ["C", 0.6667, 0.5, 0.0692], ["C", 0.8333, 0.8333, 0.0692], ["C", 0.6667, 1.0, 0.0692], ["C", 0.8333, 0.3333, 0.0692], ["C", 0.0, 0.6667, 0.0692], ["C", 0.0, 0.1667, 0.0692], ["Si", 0.1667, 0.5, 0.1109], ["Si", 0.3333, 0.8333, 0.1109], ["Si", 0.1667, 1.0, 0.1109], ["Si", 0.3333, 0.3333, 0.1109], ["Si", 0.5, 0.6667, 0.1109], ["Si", 0.5, 0.1667, 0.1109], ["Si", 0.6667, 0.5, 0.1109], ["Si", 0.8333, 0.8333, 0.1109], ["Si", 0.6667, 1.0, 0.1109], ["Si", 0.8333, 0.3333, 0.1109], ["Si", 0.0, 0.6667, 0.1109], ["Si", 0.0, 0.1667, 0.1109], ["C", 0.1667, 0.6667, 0.1247], ["C", 0.3333, 0.0, 0.1247], ["C", 0.1667, 0.1667, 0.1247], ["C", 0.3333, 0.5, 0.1247], ["C", 0.5, 0.8333, 0.1247], ["C", 0.5, 0.3333, 0.1247], ["C", 0.6667, 0.6667, 0.1247], ["C", 0.8333, 0.0, 0.1247], ["C", 0.6667, 0.1667, 0.1247], ["C", 0.8333, 0.5, 0.1247], ["C", 0.0, 0.8333, 0.1247], ["C", 0.0, 0.3333, 0.1247], ["Si", 0.1667, 0.6667, 0.1663], ["Si", 0.3333, 0.0, 0.1663], ["Si", 0.1667, 0.1667, 0.1663], ["Si", 0.3333, 0.5, 0.1663], ["Si", 0.5, 0.8333, 0.1663], ["Si", 0.5, 0.3333, 0.1663], ["Si", 0.6667, 0.6667, 0.1663], ["Si", 0.8333, 0.0, 0.1663], ["Si", 0.6667, 0.1667, 0.1663], ["Si", 0.8333, 0.5, 0.1663], ["Si", 0.0, 0.8333, 0.1663], ["Si", 0.0, 0.3333, 0.1663], ["C", 1.0, 0.5, 0.18], ["C", 0.1667, 0.8333, 0.18], ["C", 0.0, 0.0, 0.18], ["C", 0.1667, 0.3333, 0.18], ["C", 0.3333, 0.6667, 0.18], ["C", 0.3333, 0.1667, 0.18], ["C", 0.5, 0.5, 0.18], ["C", 0.6667, 0.8333, 0.18], ["C", 0.5, 1.0, 0.18], ["C", 0.6667, 0.3333, 0.18], ["C", 0.8333, 0.6667, 0.18], ["C", 0.8333, 0.1667, 0.18], ["Si", 1.0, 0.5, 0.2217], ["Si", 0.1667, 0.8333, 0.2217], ["Si", 0.0, 0.0, 0.2217], ["Si", 0.1667, 0.3333, 0.2217], ["Si", 0.3333, 0.6667, 0.2217], ["Si", 0.3333, 0.1667, 0.2217], ["Si", 0.5, 0.5, 0.2217], ["Si", 0.6667, 0.8333, 0.2217], ["Si", 0.5, 1.0, 0.2217], ["Si", 0.6667, 0.3333, 0.2217], ["Si", 0.8333, 0.6667, 0.2217], ["Si", 0.8333, 0.1667, 0.2217], ["C", 0.1667, 0.6667, 0.2356], ["C", 0.3333, 0.0, 0.2356], ["C", 0.1667, 0.1667, 0.2356], ["C", 0.3333, 0.5, 0.2356], ["C", 0.5, 0.8333, 0.2356], ["C", 0.5, 0.3333, 0.2356], ["C", 0.6667, 0.6667, 0.2356], ["C", 0.8333, 0.0, 0.2356], ["C", 0.6667, 0.1667, 0.2356], ["C", 0.8333, 0.5, 0.2356], ["C", 0.0, 0.8333, 0.2356], ["C", 0.0, 0.3333, 0.2356], ["H", 0.1667, 0.6667, 0.2592], ["H", 0.3333, 0.0, 0.2592], ["H", 0.1667, 0.1667, 0.2592], ["H", 0.3333, 0.5, 0.2592], ["H", 0.5, 0.8333, 0.2592], ["H", 0.5, 0.3333, 0.2592], ["H", 0.6667, 0.6667, 0.2592], ["H", 0.8333, 0.0, 0.2592], ["H", 0.6667, 0.1667, 0.2592], ["H", 0.8333, 0.5, 0.2592], ["H", 0.0, 0.8333, 0.2592], ["H", 0.0, 0.3333, 0.2592], ["O", 0.0015, 0.9994, 0.9639], ["O", 0.3327, 0.5283, 0.9122], ["Ti", 0.1353, 0.9573, 0.8328], ["O", 0.3225, 0.8792, 0.7176], ["O", 0.1996, 0.8572, 0.8092], ["O", 0.9406, 0.587, 0.8901], ["Ti", 0.9944, 0.3589, 0.6648], ["O", 0.4941, 0.8367, 0.9247], ["Ti", 0.657, 0.5027, 0.9417], ["O", 0.1526, 0.4604, 0.6855], ["O", 0.5367, 0.1215, 0.6809], ["O", 0.2443, 0.5201, 0.7979], ["O", 0.3928, 0.8122, 0.7978], ["Ti", 0.323, 0.5147, 0.6619], ["O", 0.6471, 0.439, 0.9046], ["O", 0.8463, 0.3015, 0.6929], ["O", 0.4995, 0.9839, 0.6358], ["O", 0.9952, 0.8594, 0.9204], ["O", 0.103, 0.909, 0.6932], ["O", 0.3073, 0.1541, 0.9641], ["O", 0.0141, 0.5107, 0.9644], ["O", 0.6627, 0.8083, 0.8032], ["O", 0.6691, 0.3633, 0.9639], ["Ti", 0.7263, 0.4709, 0.867], ["Ti", 0.52, 0.0012, 0.7161], ["O", 0.7396, 0.6699, 0.7211], ["O", 0.161, 0.1511, 0.8374], ["O", 0.6652, 0.6844, 0.9195], ["O", 0.5008, 0.0003, 0.9638], ["O", 0.5392, 0.3673, 0.6871], ["Ti", 0.6501, 0.9953, 0.8665], ["O", 0.163, 0.8392, 0.6379], ["O", 0.8061, 0.6558, 0.782], ["Ti", 0.4149, 0.9998, 0.8118], ["O", 0.6555, 0.095, 0.9013], ["O", 0.6894, 0.8567, 0.9655], ["O", 0.6136, 0.9337, 0.6942], ["O", 0.8323, 0.1692, 0.6401], ["O", 0.3727, 0.1792, 0.6418], ["Si", 0.802, 0.3267, 0.7256], ["O", 0.8584, 0.691, 0.6409], ["O", 0.802, 0.975, 0.917], ["O", 0.9746, 0.2438, 0.8025], ["O", 0.554, 0.7946, 0.8708], ["Ti", 0.0445, 0.3822, 0.7743], ["O", 0.8269, 0.0455, 0.8538], ["Ti", 0.8243, 0.848, 0.9375], ["Ti", 0.0778, 0.77, 0.9], ["Ti", 0.3277, 0.8542, 0.9397], ["O", 0.1756, 0.184, 0.9116], ["O", 0.8273, 0.371, 0.8564], ["O", 0.1672, 0.3688, 0.9636], ["O", 0.7618, 0.6377, 0.847], ["O", 0.6224, 0.22, 0.7323], ["O", 0.4584, 0.4869, 0.639], ["Si", 0.5209, 0.2457, 0.6628], ["O", 0.9915, 0.4876, 0.6393], ["O", 0.1556, 0.345, 0.6394], ["O", 0.6699, 0.8686, 0.6391], ["O", 0.8156, 0.6667, 0.9634], ["Ti", 0.0037, 0.4624, 0.8705], ["O", 0.8065, 0.1572, 0.9635], ["O", 0.956, 0.919, 0.8177], ["O", 0.0395, 0.5563, 0.7825], ["O", 0.6556, 0.3239, 0.6393], ["O", 0.1816, 0.361, 0.7531], ["Ti", 0.2091, 0.3497, 0.8919], ["O", 0.5821, 0.9619, 0.751], ["Ti", 0.9953, 0.1633, 0.8348], ["O", 0.0081, 0.9953, 0.6391], ["O", 0.3441, 0.087, 0.8371], ["Ti", 0.6766, 0.0261, 0.936], ["Ti", 0.464, 0.2236, 0.7503], ["O", 0.5064, 0.4951, 0.9636], ["Ti", 0.5397, 0.813, 0.7761], ["O", 0.3139, 0.6762, 0.9649], ["Si", 0.1942, 0.9191, 0.7226], ["Ti", 0.7876, 0.7476, 0.8143], ["Ti", 0.1718, 0.0481, 0.9358], ["Ti", 0.1553, 0.5103, 0.9412], ["O", 0.4785, 0.4031, 0.7453], ["O", 0.0658, 0.8128, 0.7448], ["O", 0.4452, 0.5716, 0.6941], ["Ti", 0.6508, 0.0114, 0.6578], ["O", 0.1861, 0.8483, 0.966], ["O", 0.3342, 0.6591, 0.6389], ["O", 0.1953, 0.6967, 0.9174], ["O", 0.0719, 0.3212, 0.8603], ["O", 0.1002, 0.8591, 0.8657], ["Ti", 0.3825, 0.2878, 0.8368], ["Ti", 0.3468, 0.4625, 0.7732], ["O", 0.3512, 0.3872, 0.8666], ["O", 0.4695, 0.6441, 0.7573], ["Ti", 0.8744, 0.6634, 0.7456], ["O", 0.5606, 0.0285, 0.8363], ["O", 0.5686, 0.3488, 0.8464], ["Ti", 0.1868, 0.66, 0.8073], ["O", 0.2721, 0.9638, 0.9164], ["O", 0.1289, 0.6029, 0.8449], ["O", 0.39, 0.363, 0.8011], ["O", 0.47, 0.141, 0.784], ["Ti", 0.5071, 0.6961, 0.9049], ["O", 0.0608, 0.4085, 0.908], ["Ti", 0.022, 0.8507, 0.657], ["O", 0.8379, 0.4909, 0.7307], ["O", 0.8888, 0.2913, 0.7498], ["O", 0.295, 0.0896, 0.7341], ["Ti", 0.5602, 0.5174, 0.7108]]}, "structure_after_r2scan": {"lattice_angstrom": [[9.228, 5.328, 0.0], [-9.228, 5.328, 0.0], [0.0, 0.0, 45.426]], "sites_fractional": [["Si", 0.9985, 0.4979, 0.6036], ["Si", 0.1683, 0.8336, 0.6022], ["Si", 0.0022, 0.0001, 0.6027], ["Si", 0.1662, 0.3337, 0.6027], ["Si", 0.3338, 0.6652, 0.603], ["Si", 0.3396, 0.1687, 0.6051], ["Si", 0.4935, 0.4972, 0.6038], ["Si", 0.6684, 0.8346, 0.6027], ["Si", 0.5028, 0.9977, 0.601], ["Si", 0.6634, 0.3299, 0.6043], ["Si", 0.8358, 0.6681, 0.6047], ["Si", 0.8365, 0.167, 0.6015], ["C", 0.1663, 0.6654, 0.59], ["C", 0.3358, 0.0011, 0.5898], ["C", 0.1707, 0.1675, 0.5908], ["C", 0.3312, 0.4992, 0.5884], ["C", 0.5001, 0.8302, 0.5886], ["C", 0.5007, 0.3341, 0.5898], ["C", 0.6664, 0.6651, 0.5912], ["C", 0.8359, 0.0001, 0.5888], ["C", 0.6689, 0.1676, 0.5889], ["C", 0.8316, 0.4987, 0.5911], ["C", 0.0007, 0.833, 0.5888], ["C", 0.0006, 0.3336, 0.5887], ["Si", 0.1664, 0.6661, 0.5481], ["Si", 0.3336, 0.0006, 0.548], ["Si", 0.168, 0.167, 0.5484], ["Si", 0.3328, 0.4998, 0.5476], ["Si", 0.4998, 0.8322, 0.5475], ["Si", 0.4999, 0.3334, 0.5483], ["Si", 0.6666, 0.6661, 0.5486], ["Si", 0.8339, 0.9998, 0.5476], ["Si", 0.6673, 0.1674, 0.5476], ["Si", 0.8326, 0.4997, 0.5486], ["Si", 0.9997, 0.833, 0.5477], ["Si", 0.0001, 0.3335, 0.5475], ["C", 0.1667, 0.5, 0.5341], ["C", 0.3333, 0.8333, 0.5341], ["C", 0.1667, 1.0, 0.5341], ["C", 0.3333, 0.3333, 0.5341], ["C", 0.5, 0.6667, 0.5341], ["C", 0.5, 0.1667, 0.5341], ["C", 0.6667, 0.5, 0.5341], ["C", 0.8333, 0.8333, 0.5341], ["C", 0.6667, 1.0, 0.5341], ["C", 0.8333, 0.3333, 0.5341], ["C", 0.0, 0.6667, 0.5341], ["C", 0.0, 0.1667, 0.5341], ["Si", 0.1667, 0.5, 0.4924], ["Si", 0.3333, 0.8333, 0.4924], ["Si", 0.1667, 1.0, 0.4924], ["Si", 0.3333, 0.3333, 0.4924], ["Si", 0.5, 0.6667, 0.4924], ["Si", 0.5, 0.1667, 0.4924], ["Si", 0.6667, 0.5, 0.4924], ["Si", 0.8333, 0.8333, 0.4924], ["Si", 0.6667, 1.0, 0.4924], ["Si", 0.8333, 0.3333, 0.4924], ["Si", 0.0, 0.6667, 0.4924], ["Si", 0.0, 0.1667, 0.4924], ["C", 0.1667, 0.6667, 0.4785], ["C", 0.3333, 0.0, 0.4785], ["C", 0.1667, 0.1667, 0.4785], ["C", 0.3333, 0.5, 0.4785], ["C", 0.5, 0.8333, 0.4785], ["C", 0.5, 0.3333, 0.4785], ["C", 0.6667, 0.6667, 0.4785], ["C", 0.8333, 0.0, 0.4785], ["C", 0.6667, 0.1667, 0.4785], ["C", 0.8333, 0.5, 0.4785], ["C", 0.0, 0.8333, 0.4785], ["C", 0.0, 0.3333, 0.4785], ["Si", 0.1667, 0.6667, 0.437], ["Si", 0.3333, 0.0, 0.437], ["Si", 0.1667, 0.1667, 0.437], ["Si", 0.3333, 0.5, 0.437], ["Si", 0.5, 0.8333, 0.437], ["Si", 0.5, 0.3333, 0.437], ["Si", 0.6667, 0.6667, 0.437], ["Si", 0.8333, 0.0, 0.437], ["Si", 0.6667, 0.1667, 0.437], ["Si", 0.8333, 0.5, 0.437], ["Si", 0.0, 0.8333, 0.437], ["Si", 0.0, 0.3333, 0.437], ["C", 1.0, 0.5, 0.4233], ["C", 0.1667, 0.8333, 0.4233], ["C", 0.0, 0.0, 0.4233], ["C", 0.1667, 0.3333, 0.4233], ["C", 0.3333, 0.6667, 0.4233], ["C", 0.3333, 0.1667, 0.4233], ["C", 0.5, 0.5, 0.4233], ["C", 0.6667, 0.8333, 0.4233], ["C", 0.5, 1.0, 0.4233], ["C", 0.6667, 0.3333, 0.4233], ["C", 0.8333, 0.6667, 0.4233], ["C", 0.8333, 0.1667, 0.4233], ["Si", 1.0, 0.5, 0.3816], ["Si", 0.1667, 0.8333, 0.3816], ["Si", 0.0, 0.0, 0.3816], ["Si", 0.1667, 0.3333, 0.3816], ["Si", 0.3333, 0.6667, 0.3816], ["Si", 0.3333, 0.1667, 0.3816], ["Si", 0.5, 0.5, 0.3816], ["Si", 0.6667, 0.8333, 0.3816], ["Si", 0.5, 1.0, 0.3816], ["Si", 0.6667, 0.3333, 0.3816], ["Si", 0.8333, 0.6667, 0.3816], ["Si", 0.8333, 0.1667, 0.3816], ["C", 0.1667, 0.6667, 0.3677], ["C", 0.3333, 0.0, 0.3677], ["C", 0.1667, 0.1667, 0.3677], ["C", 0.3333, 0.5, 0.3677], ["C", 0.5, 0.8333, 0.3677], ["C", 0.5, 0.3333, 0.3677], ["C", 0.6667, 0.6667, 0.3677], ["C", 0.8333, 0.0, 0.3677], ["C", 0.6667, 0.1667, 0.3677], ["C", 0.8333, 0.5, 0.3677], ["C", 0.0, 0.8333, 0.3677], ["C", 0.0, 0.3333, 0.3677], ["H", 0.1667, 0.6667, 0.3441], ["H", 0.3333, 0.0, 0.3441], ["H", 0.1667, 0.1667, 0.3441], ["H", 0.3333, 0.5, 0.3441], ["H", 0.5, 0.8333, 0.3441], ["H", 0.5, 0.3333, 0.3441], ["H", 0.6667, 0.6667, 0.3441], ["H", 0.8333, 0.0, 0.3441], ["H", 0.6667, 0.1667, 0.3441], ["H", 0.8333, 0.5, 0.3441], ["H", 0.0, 0.8333, 0.3441], ["H", 0.0, 0.3333, 0.3441], ["Si", 0.9993, 0.5005, 0.0005], ["Si", 0.1676, 0.8337, 0.0013], ["Si", 0.9991, 0.9999, 0.0002], ["Si", 0.1652, 0.3367, 0.9996], ["Si", 0.3308, 0.6673, 0.0008], ["Si", 0.3298, 0.1647, 0.0], ["Si", 0.4983, 0.498, 0.9997], ["Si", 0.6681, 0.8349, 0.0008], ["Si", 0.4997, 0.0008, 0.0001], ["Si", 0.6654, 0.3351, 1.0], ["Si", 0.8307, 0.6653, 0.0002], ["Si", 0.8295, 0.1654, 0.9992], ["C", 0.165, 0.6666, 0.0148], ["C", 0.334, 0.001, 0.0143], ["C", 0.1648, 0.1685, 0.0132], ["C", 0.3335, 0.5011, 0.0135], ["C", 0.4999, 0.8338, 0.0136], ["C", 0.4971, 0.3314, 0.0137], ["C", 0.6649, 0.6662, 0.0138], ["C", 0.8341, 0.0018, 0.014], ["C", 0.6652, 0.1679, 0.0133], ["C", 0.8329, 0.5006, 0.0137], ["C", 0.9988, 0.8325, 0.0135], ["C", 0.9967, 0.3319, 0.0134], ["Si", 0.1662, 0.6665, 0.0558], ["Si", 0.334, 0.0005, 0.0556], ["Si", 0.1661, 0.1672, 0.0551], ["Si", 0.3336, 0.5002, 0.0552], ["Si", 0.4999, 0.8332, 0.0553], ["Si", 0.4992, 0.3326, 0.0552], ["Si", 0.6661, 0.6664, 0.0554], ["Si", 0.8339, 0.0007, 0.0554], ["Si", 0.6663, 0.167, 0.0552], ["Si", 0.8334, 0.5002, 0.0553], ["Si", 0.9994, 0.8327, 0.0553], ["Si", 0.9991, 0.3326, 0.0551], ["C", 0.1667, 0.5, 0.0692], ["C", 0.3333, 0.8333, 0.0692], ["C", 0.1667, 1.0, 0.0692], ["C", 0.3333, 0.3333, 0.0692], ["C", 0.5, 0.6667, 0.0692], ["C", 0.5, 0.1667, 0.0692], ["C", 0.6667, 0.5, 0.0692], ["C", 0.8333, 0.8333, 0.0692], ["C", 0.6667, 1.0, 0.0692], ["C", 0.8333, 0.3333, 0.0692], ["C", 0.0, 0.6667, 0.0692], ["C", 0.0, 0.1667, 0.0692], ["Si", 0.1667, 0.5, 0.1109], ["Si", 0.3333, 0.8333, 0.1109], ["Si", 0.1667, 1.0, 0.1109], ["Si", 0.3333, 0.3333, 0.1109], ["Si", 0.5, 0.6667, 0.1109], ["Si", 0.5, 0.1667, 0.1109], ["Si", 0.6667, 0.5, 0.1109], ["Si", 0.8333, 0.8333, 0.1109], ["Si", 0.6667, 1.0, 0.1109], ["Si", 0.8333, 0.3333, 0.1109], ["Si", 0.0, 0.6667, 0.1109], ["Si", 0.0, 0.1667, 0.1109], ["C", 0.1667, 0.6667, 0.1247], ["C", 0.3333, 0.0, 0.1247], ["C", 0.1667, 0.1667, 0.1247], ["C", 0.3333, 0.5, 0.1247], ["C", 0.5, 0.8333, 0.1247], ["C", 0.5, 0.3333, 0.1247], ["C", 0.6667, 0.6667, 0.1247], ["C", 0.8333, 0.0, 0.1247], ["C", 0.6667, 0.1667, 0.1247], ["C", 0.8333, 0.5, 0.1247], ["C", 0.0, 0.8333, 0.1247], ["C", 0.0, 0.3333, 0.1247], ["Si", 0.1667, 0.6667, 0.1663], ["Si", 0.3333, 0.0, 0.1663], ["Si", 0.1667, 0.1667, 0.1663], ["Si", 0.3333, 0.5, 0.1663], ["Si", 0.5, 0.8333, 0.1663], ["Si", 0.5, 0.3333, 0.1663], ["Si", 0.6667, 0.6667, 0.1663], ["Si", 0.8333, 0.0, 0.1663], ["Si", 0.6667, 0.1667, 0.1663], ["Si", 0.8333, 0.5, 0.1663], ["Si", 0.0, 0.8333, 0.1663], ["Si", 0.0, 0.3333, 0.1663], ["C", 1.0, 0.5, 0.18], ["C", 0.1667, 0.8333, 0.18], ["C", 0.0, 0.0, 0.18], ["C", 0.1667, 0.3333, 0.18], ["C", 0.3333, 0.6667, 0.18], ["C", 0.3333, 0.1667, 0.18], ["C", 0.5, 0.5, 0.18], ["C", 0.6667, 0.8333, 0.18], ["C", 0.5, 1.0, 0.18], ["C", 0.6667, 0.3333, 0.18], ["C", 0.8333, 0.6667, 0.18], ["C", 0.8333, 0.1667, 0.18], ["Si", 1.0, 0.5, 0.2217], ["Si", 0.1667, 0.8333, 0.2217], ["Si", 0.0, 0.0, 0.2217], ["Si", 0.1667, 0.3333, 0.2217], ["Si", 0.3333, 0.6667, 0.2217], ["Si", 0.3333, 0.1667, 0.2217], ["Si", 0.5, 0.5, 0.2217], ["Si", 0.6667, 0.8333, 0.2217], ["Si", 0.5, 1.0, 0.2217], ["Si", 0.6667, 0.3333, 0.2217], ["Si", 0.8333, 0.6667, 0.2217], ["Si", 0.8333, 0.1667, 0.2217], ["C", 0.1667, 0.6667, 0.2356], ["C", 0.3333, 0.0, 0.2356], ["C", 0.1667, 0.1667, 0.2356], ["C", 0.3333, 0.5, 0.2356], ["C", 0.5, 0.8333, 0.2356], ["C", 0.5, 0.3333, 0.2356], ["C", 0.6667, 0.6667, 0.2356], ["C", 0.8333, 0.0, 0.2356], ["C", 0.6667, 0.1667, 0.2356], ["C", 0.8333, 0.5, 0.2356], ["C", 0.0, 0.8333, 0.2356], ["C", 0.0, 0.3333, 0.2356], ["H", 0.1667, 0.6667, 0.2592], ["H", 0.3333, 0.0, 0.2592], ["H", 0.1667, 0.1667, 0.2592], ["H", 0.3333, 0.5, 0.2592], ["H", 0.5, 0.8333, 0.2592], ["H", 0.5, 0.3333, 0.2592], ["H", 0.6667, 0.6667, 0.2592], ["H", 0.8333, 0.0, 0.2592], ["H", 0.6667, 0.1667, 0.2592], ["H", 0.8333, 0.5, 0.2592], ["H", 0.0, 0.8333, 0.2592], ["H", 0.0, 0.3333, 0.2592], ["O", 0.9988, 0.9879, 0.9638], ["O", 0.3335, 0.5118, 0.9123], ["Ti", 0.1282, 0.9171, 0.8306], ["O", 0.2977, 0.8249, 0.7084], ["O", 0.2044, 0.819, 0.8089], ["O", 0.9368, 0.566, 0.8906], ["Ti", 0.9979, 0.3494, 0.6637], ["O", 0.4906, 0.8288, 0.9234], ["Ti", 0.6556, 0.4928, 0.9423], ["O", 0.1505, 0.4498, 0.6856], ["O", 0.4952, 0.1041, 0.6833], ["O", 0.2495, 0.4845, 0.7973], ["O", 0.3976, 0.7727, 0.7985], ["Ti", 0.3259, 0.512, 0.6618], ["O", 0.6444, 0.427, 0.9051], ["O", 0.8382, 0.2574, 0.6908], ["O", 0.522, 0.9951, 0.6366], ["O", 0.9923, 0.8443, 0.9199], ["O", 0.0932, 0.8977, 0.694], ["O", 0.3085, 0.1472, 0.9641], ["O", 0.0118, 0.5037, 0.9644], ["O", 0.6682, 0.776, 0.7965], ["O", 0.6685, 0.3549, 0.9642], ["Ti", 0.7195, 0.4437, 0.8676], ["Ti", 0.4903, 0.9684, 0.7123], ["O", 0.7309, 0.6325, 0.7213], ["O", 0.1423, 0.1064, 0.8367], ["O", 0.6679, 0.6725, 0.92], ["O", 0.5001, 0.9915, 0.9635], ["O", 0.5269, 0.3603, 0.6872], ["Ti", 0.6524, 0.9676, 0.8693], ["O", 0.1629, 0.8382, 0.6383], ["O", 0.7924, 0.5957, 0.7803], ["Ti", 0.4164, 0.961, 0.8127], ["O", 0.6603, 0.0841, 0.9014], ["O", 0.6864, 0.8506, 0.9649], ["O", 0.6153, 0.9325, 0.6928], ["O", 0.8426, 0.1654, 0.6383], ["O", 0.3621, 0.1754, 0.6414], ["Si", 0.8027, 0.2867, 0.724], ["O", 0.8584, 0.6881, 0.6407], ["O", 0.7962, 0.9585, 0.9159], ["O", 0.9684, 0.2158, 0.8033], ["O", 0.556, 0.7662, 0.8718], ["Ti", 0.0458, 0.3449, 0.7738], ["O", 0.8228, 0.0113, 0.8528], ["Ti", 0.8257, 0.8382, 0.9378], ["Ti", 0.0729, 0.7508, 0.9003], ["Ti", 0.3278, 0.8444, 0.9394], ["O", 0.169, 0.1634, 0.913], ["O", 0.8239, 0.3474, 0.8574], ["O", 0.1668, 0.3611, 0.9639], ["O", 0.7506, 0.6006, 0.8449], ["O", 0.6263, 0.1828, 0.7323], ["O", 0.4589, 0.4849, 0.6389], ["Si", 0.5052, 0.2353, 0.6634], ["O", 0.9905, 0.4813, 0.6397], ["O", 0.1575, 0.3423, 0.639], ["O", 0.6772, 0.859, 0.6386], ["O", 0.8145, 0.6593, 0.9636], ["Ti", 0.0, 0.4418, 0.8719], ["O", 0.8077, 0.1509, 0.9632], ["O", 0.9562, 0.8591, 0.8115], ["O", 0.0439, 0.5195, 0.7821], ["O", 0.6441, 0.3103, 0.6404], ["O", 0.179, 0.3073, 0.7547], ["Ti", 0.2063, 0.3298, 0.8939], ["O", 0.5386, 0.9037, 0.7474], ["Ti", 0.993, 0.144, 0.8369], ["O", 0.0073, 0.9934, 0.639], ["O", 0.3357, 0.0496, 0.8358], ["Ti", 0.6771, 0.0167, 0.9369], ["Ti", 0.4707, 0.1828, 0.7517], ["O", 0.5061, 0.4901, 0.9636], ["Ti", 0.5271, 0.7666, 0.7721], ["O", 0.3132, 0.6688, 0.9647], ["Si", 0.1847, 0.8752, 0.72], ["Ti", 0.7796, 0.7019, 0.8104], ["Ti", 0.1719, 0.0305, 0.9373], ["Ti", 0.1525, 0.5005, 0.9422], ["O", 0.4689, 0.3529, 0.7464], ["O", 0.0594, 0.7654, 0.7424], ["O", 0.4417, 0.5618, 0.6946], ["Ti", 0.6711, 0.0063, 0.6568], ["O", 0.1844, 0.8457, 0.9654], ["O", 0.3357, 0.6575, 0.6393], ["O", 0.1932, 0.6829, 0.9173], ["O", 0.0665, 0.2961, 0.8623], ["O", 0.0939, 0.827, 0.8646], ["Ti", 0.3733, 0.2461, 0.8389], ["Ti", 0.3446, 0.4144, 0.7739], ["O", 0.3359, 0.348, 0.8671], ["O", 0.4657, 0.5913, 0.7543], ["Ti", 0.8664, 0.619, 0.7438], ["O", 0.5531, 0.9904, 0.8395], ["O", 0.5576, 0.3101, 0.8496], ["Ti", 0.1899, 0.6231, 0.8072], ["O", 0.2715, 0.9507, 0.9157], ["O", 0.1276, 0.5705, 0.8448], ["O", 0.3872, 0.3204, 0.8029], ["O", 0.484, 0.1088, 0.786], ["Ti", 0.5067, 0.6806, 0.907], ["O", 0.0604, 0.3938, 0.909], ["Ti", 0.02, 0.8477, 0.6568], ["O", 0.8394, 0.4524, 0.728], ["O", 0.8973, 0.2581, 0.7476], ["O", 0.3098, 0.0316, 0.7356], ["Ti", 0.5418, 0.4951, 0.7141]]}, "definitions": "The barrier for holes is the channel's valence edge less the insulator's, and that for electrons is the insulator's conduction edge less the channel's. By our own rule, the glass's valence edge passes over one filled level for every 20 anions, which in oxides usually puts it 0.2 to 0.7 eV under the highest, and with nitrogen can put it further. Its conduction edge passes over up to as many empty levels that are spread over fewer than ten atoms.", "notes_on_the_results": {"known_limit": "Against 12 measured cases on GaN and SiC, ten of this method's conduction edges were within about 0.8 eV, as often high as low. MgO's was about 3 eV too low, and that of an oxide of Al and Ti 1.5 eV too high. So a change in the barrier for electrons between insulators was no better than predicting none. "}, "run_times": ["r²SCAN and HSE06 on the channel's crystal (8 atoms): 8 s on 16 vCPUs (Intel Xeon).", "melt, quench and vibrations of the glass with PET-MAD, 6 runs (108 atoms): 3,238 to 3,544 s each on 4 vCPUs (AMD EPYC).", "r²SCAN relaxation of the glass in the DFT code, 6 runs (108 atoms): 211 to 749 s each on 16 vCPUs (AMD EPYC, Intel Xeon).", "levels of the glass in the DFT code, once with HSE06 and twice with dielectric-dependent PBE0, 6 runs (108 atoms): 334 to 877 s each on 16 vCPUs (AMD EPYC, Intel Xeon).", "melt and quench of the insulator on the channel with PET-MAD, 10 runs (276 atoms): 779 to 1,885 s each on 16 vCPUs (AMD EPYC, Intel Xeon).", "r²SCAN relaxation of the stack in the DFT code, 10 runs (372 atoms): 188 to 739 s each on 16 vCPUs (AMD EPYC, Intel Xeon)."]}